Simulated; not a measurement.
{"formula": "SrMg2BiSb", "space_group": "P3m1", "property": "Raman spectrum", "method": {"name": "harmonic modes at Γ, from force constants by displacements in r²SCAN+rVV10, and Born charges and Raman tensors by perturbation theory in r²SCAN, with Placzek's formula for a powder's areas at 532 nm and 300 K, off resonance", "program": "The DFT code, with our own scripts for the modes, their symmetries and their areas", "known_error": "In our tests on 40 insulators, half of 110 measured Raman lines were met within 1.4%, and nine in ten within 7%; the line of largest area was the one that is measured strongest in 8 of 10 crystals (whose spectra we took from memory), and no efficiency was set against a measured one."}, "notes": ["Strongest means of largest area. Widths aren't calculated, and a narrow line may stand taller.", "Only a few kinds of bond are examined in naming a mode's motion, so it may also stretch others.", "The vibrations are calculated without spin–orbit coupling, which can shift them with such heavy atoms.", "Stability away from Γ wasn't calculated.", "The remaining notes are on the crystal's structure and ground state.", "Without spin–orbit coupling, the gap in r²SCAN+rVV10 of a compound of Pb, Bi or Po can be far wider than the real one, as it is in PbTe and Bi₂Te₃.", "With spin–orbit coupling a gap in r²SCAN+rVV10 is usually too narrow, so it needn't be nearer the real one than the gap without."], "caution": "Some of these results are doubtful; see the notes after them.", "structure": {"cell": {"a": 4.753, "c": 7.875}, "sites": [["Sr", "1a", 0, 0, 0], ["Mg", "1b", "1/3", "2/3", 0.3668], ["Mg", "1c", "2/3", "1/3", 0.6203], ["Bi", "1b", "1/3", "2/3", 0.743], ["Sb", "1c", "2/3", "1/3", 0.2532]], "relaxed_in": "r²SCAN+rVV10", "starting_structure": "a calculated one from the Open Quantum Materials Database"}, "values": {"lines_allowed_by_symmetry": 8, "strongest_line_cm-1": 67, "strongest_line_percent_of_area": 36, "strongest_line_efficiency_1e-9_per_cm_per_sr": 1200, "total_efficiency_1e-9_per_cm_per_sr": 3300, "lines": [{"frequency_cm-1": 67, "symmetry": "E", "area_percent_of_strongest": 100, "kinetic_energy_and_motion": "Sb 45%, Bi 43%"}, {"frequency_cm-1": 102, "symmetry": "E", "area_percent_of_strongest": 21, "kinetic_energy_and_motion": "Sr 78%"}, {"frequency_cm-1": 104, "symmetry": "A1", "area_percent_of_strongest": 56, "kinetic_energy_and_motion": "Bi 52%, Sb 33%"}, {"frequency_cm-1": 123, "symmetry": "A1", "area_percent_of_strongest": 21, "kinetic_energy_and_motion": "Sr 63%, Sb 36%"}, {"frequency_cm-1": 210, "symmetry": "E", "area_percent_of_strongest": 3, "kinetic_energy_and_motion": "Mg 86%; stretches Mg–Bi and Mg–Sb"}, {"frequency_cm-1": 214, "symmetry": "A1", "area_percent_of_strongest": 73, "kinetic_energy_and_motion": "Mg 98%; stretches Mg–Bi and Mg–Sb"}, {"frequency_cm-1": 228, "symmetry": "E", "area_percent_of_strongest": 3, "kinetic_energy_and_motion": "Mg 91%; stretches Mg–Sb and Mg–Bi"}, {"frequency_cm-1": 242, "symmetry": "A1", "area_percent_of_strongest": 2, "kinetic_energy_and_motion": "Mg 88%; stretches Mg–Sb and Mg–Bi"}], "optical_modes_by_where_symmetry_allows_them": {"Raman and infrared": "4A1 + 4E"}, "mean_electronic_permittivity": 9.28}, "ground_state": {"method": "r²SCAN+rVV10", "program": "dft", "energy_above_hull_meV_per_atom": 2, "magnetic_order": "none"}, "notes_on_the_results": {"notes": ["The line at 214 cm⁻¹ is 73% as strong as the strongest, so the calculation's error could make them change places.", "For the three strongest lines, the sites with at least 15% of the kinetic energy are: Sb (45%) and Bi (43%) in the E line at 67 cm⁻¹; Mg1 (65%) and Mg2 (33%) in the A1 line at 214 cm⁻¹; Bi (52%) and Sb (33%) in the A1 line at 104 cm⁻¹. An element's sites are numbered in the structure's order.", "With a least direct gap of only 1.57 eV in r²SCAN+rVV10, the Raman strengths are rough, and in our test a gap of 1.2 eV gave ZnO the wrong strongest line. They grow fast as a gap narrows, so any error in the gap shows in them, and a laser of 2.33 eV that is near the real gap, or above it, gives other strengths, by resonance.", "Polar modes are given at their transverse frequencies, with only the Raman area that is scattered within about 15 cm⁻¹ of those. Their longitudinal and oblique waves scatter at other frequencies, up to 257 cm⁻¹, and are left out of the lines, the total and the shares."]}, "run_times": {"this_property": ["r²SCAN+rVV10 finite-difference Γ-point phonons with their ground state (5 atoms, 144 k-points): 27 s on 16 vCPUs (AMD EPYC).", "r²SCAN DFPT permittivity and Born charges with their ground state (5 atoms, 144 k-points, 847-point k-mesh for the density and further k-points of its own for the field's response): 1.7 min on 4 vCPUs (AMD EPYC).", "r²SCAN DFPT Raman tensors and χ⁽²⁾ with their ground state (5 atoms, 75 k-points, 1,152-point k-mesh for the density and further k-points of its own for the field's response): 3.5 min on 16 vCPUs (AMD EPYC).", "Together these used 70 vCPU-minutes."]}}